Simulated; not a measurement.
{"formula": "AgS4", "space_group": "C2/m", "property": "relaxed structure and formation energy", "method": {"name": "r²SCAN+rVV10", "program": "dft", "known_error": "On layered crystals in our tests, it missed measured formation enthalpies by 0.08 eV per atom and volumes by 1.9% on average. Its competing phases and elements may have used any of our builds. Put on one zero, their energies agreed within 0.13 meV per atom in nine of ten, but about one magnetic run in fifty ended in another state."}, "notes": ["A learned potential took the relaxation's first steps, and DFT finished it. No distortion of lower symmetry was looked for, except any that an order of spins or orbitals brings, so the crystal may be unstable against one.", "The hull is built from a list of measured and predicted phases of these elements, in the same method. Most of those were relaxed by a learned potential and then loosely by DFT, which in a few left the potential's cell as it was.", "In our tests the cohesive energies of 22 transition metals missed by 0.4 eV per atom on average, and a compound carries its elements' errors in proportion.", "The states at the Fermi level are averaged over about 0.1 eV.", "A label such as S1 counts that element's sites, in the structure's order.", "The formation energy is relative to fcc Ag and orthorhombic S₈.", "Our list of phases has no other structure of this formula, so none was compared."], "values": {"formation_energy_eV_per_atom": 0.054, "energy_above_hull_meV_per_atom": 110, "cohesive_energy_eV_per_atom": 3.04, "band_gap_eV": 0.0, "states_at_fermi_level_per_eV_per_atom": 0.19, "unenhanced_sommerfeld_coefficient_mJ_per_K2_per_mol_of_atoms": 0.44, "density_g_per_cm3": 3.33, "volume_Å3_per_atom": 23.51, "magnetic_order": "none", "dimensions_of_bonding": 2, "is_polar": false, "nearest_neighbours_Å": {"S–S": 2.0, "Ag–S": 2.51}, "neighbours": {"Ag": "4 S at 2.51 Å [AgS₄ square, angles 78 to 102°]", "S1": "2 S at 2.00 and 2.12 Å (101° apart)", "S2": "1 S at 2.00 Å and 2 Ag at 2.51 Å"}, "shortest_distances_of_other_pairs_Å": {"Ag–Ag": 3.88}, "lowest_mixture_of_other_formulas": [{"formula": "AgS2", "space_group": "Pa-3", "share_of_atoms": 0.6, "formation_energy_eV_per_atom": -0.093, "structure_is_by_analogy": true}, {"formula": "S", "share_of_atoms": 0.4}], "energy_above_that_mixture_meV_per_atom": 110}, "structure": {"cell": {"a": 9.271, "b": 3.885, "c": 7.974, "beta": 125.04}, "sites": [["Ag", "2a", 0, 0, 0], ["S", "4i", 0.3974, 0, 0.522], ["S", "4i", 0.4642, 0, 0.1717]], "relaxed_in": "r²SCAN+rVV10", "before_relaxation": {"source": "a calculated one from the Alexandria database", "space_group": "C2/m", "cell": {"a": 9.798, "b": 4.007, "c": 8.004, "beta": 120.34}, "sites": [["Ag", "2a", 0, 0, 0], ["S", "4i", 0.4066, 0, 0.5329], ["S", "4i", 0.4761, 0, 0.1769]]}}, "notes_on_the_results": {"notes": ["Through its 4 S, Ag shares edges with 2 Ag.", "The strongest bonds, judged by their lengths, form layers, and the shortest contact between those is S–S at 3.20 Å.", "No lower state came from starting with parallel spins."]}, "run_times": {"relaxation_and_ground_state": ["The learned potential PET-MAD, first guess at the structure, which DFT may not use (5 atoms): 9 s on 4 vCPUs (Intel Xeon).", "r²SCAN+rVV10 single point, 4 runs (5 atoms): from 7 s (300 k-points, light settings) to 14 s (300 k-points, spin-polarised, light settings) on 4 vCPUs (AMD EPYC), summing to 40 s.", "r²SCAN+rVV10 relaxation, 2 runs (5 atoms): 12 s (320 k-points, 11 steps) and 16 s (800 k-points, 8 steps) on 16 vCPUs (AMD EPYC).", "r²SCAN+rVV10 single point with band energies (5 atoms, 400 k-points, bands at 482 k-points): 8 s on 16 vCPUs (AMD EPYC).", "Together these used 13 vCPU-minutes."]}}